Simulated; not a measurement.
{"material": "amorphous TiO₂", "defect": "Pb in place of Ti", "method": "These results are calculated by density functional theory, in the hybrid HSE06 unless a key names another functional. The film is modelled by 6 periodic cells, with no surface, which were chosen from 8 for a low energy and a wide gap. First the learned potential PET-MAD-S 1.6 quenched them from the melt at about 50 K/ps, with springs to keep hot anions from pairing. r²SCAN then aged each by keeping whichever of over 100 local disturbances lowered it, and r²SCAN+rVV10 relaxed it to zero stress. Plain r²SCAN then relaxed its atoms once more. Each site is a random Ti atom of a cell. The film only relaxes about the defect, and isn't melted or annealed with it, so an impurity that was there during growth may be bonded otherwise. Our plane-wave PAW DFT code relaxed each charge at fixed volume and spin, first in r²SCAN (500 eV) from distorted starts and from the neighbouring charges' structures, and then in HSE06 (450 eV) from the best of those, at Γ. Spin–orbit coupling and zero-point motion are left out. Charged cells have Kumagai and Oba's correction, and vertical levels that of Gake et al., both in our own code, with the film's dielectric constants from perturbation theory in r²SCAN, at Γ in one to three of its cells.", "known_error": "In our tests, mostly on vacancies, H and main-group guests in oxides and nitrides, a site's thermodynamic level in HSE06 moved by 0.05 eV in VASP at the same structures (root mean square), by 0.2 in a cell four times as large, and by 0.2 with 60% more starts, which moved a mean of six sites by 0.1. Most hardly moved, and a few by 1 eV or more. Those starts moved HSE06's vertical levels by 0.4 eV, and formation energies in both HSE06 and r²SCAN by 0.2, apart from two sites in Si₃N₄. Where we compared them, HSE06's gaps of such cells lay from about 1.5 eV under measured ones (SiO₂ and AlN) to about 1 over (Nb₂O₅), so whether a level near an edge is in a real film's gap isn't settled.", "check_against_measurements": "In HSE06, eleven vertical levels in amorphous oxides were 0.9 eV from measured absorption, photoemission and detrapping energies (root mean square), which misses our bar of 0.6, though an absorption also has the attraction that these leave out. The error in a change was 1.2 eV, against 2.1 for predicting none. HSE06's thermodynamic levels in two silicate glasses failed against redox potentials in melts: under 80% of pairs were in order, and changes were worse than predicting none. A melt compensates each charge and these cells don't, and the errors follow the defect's charge, by about 1 eV for each unit.", "definitions": "A level is the Fermi level at which two relaxed charges are equal in energy, whatever barrier lies between them. A vertical level keeps the atoms of its first charge, and has no attraction between electron and hole. Each method's edges are its own highest filled and lowest empty levels of the same cell with nothing added. They can be tail states, and they and the film's own traps can lie on the miscoordinated atoms that a fast quench leaves. U is the level at which a charge gains an electron less that at which it loses one. It is given only at sites where every carrier is on or beside the defect, and the spin on the Pb changes in both steps with no bond between anions made or broken, so its mean needn't be the difference of the mean levels. A carrier counts as spread if under about half of it lies in a sphere of 15 atoms' volume. So small a cell can't hold a shallow, hydrogen-like state. A state with no unpaired electron is spin-restricted. Each method has its own state of each charge, which is the lowest that it found, except that one with a spread carrier has to be 0.7 eV lower to count, and one with a carrier trapped elsewhere 0.5 eV. Charges that weren't tried can be lower, as the film itself can trap further carriers. A bond is any contact within 0.45 Å of the covalent radii's sum that no third atom bridges at over 80°. Formation energies have the Fermi level at the method's own valence edge, and exchange atoms with fcc Pb and ω-Ti. They leave out what the glass itself gained, where undoing the defect shows a gain. If the Pb held all the change, its formal valence would be the charge plus 4. An atom's spin or share is that in its Voronoi cell.", "charges_tried": ["+1", "0", "−1", "−2"], "site": "2 of 6", "place_angstrom": [5.18, 2.3, 7.91], "bonds_of_the_Ti_that_was_there_in_r2scan": "O at 1.86, O at 1.89, O at 1.92, O at 1.98, O at 2.08, O at 2.12 Å", "the_host_cells_atoms_by_number_of_bonds_in_r2scan": {"O": {"2": 16, "3": 46, "4": 10}, "Ti": {"5": 8, "6": 26, "7": 2}}, "structure_before_relaxing_made_from_the_r2scan_host": {"lattice_angstrom": [[10.793, -0.065, -0.27], [-0.067, 10.968, -0.284], [-0.276, -0.288, 10.715]], "positions_angstrom": {"O1": [7.68, 6.9, 1.8], "O2": [7.91, 8.21, 5.47], "O3": [10.62, 1.47, -0.19], "O4": [2.48, 8.18, 9.56], "O5": [7.06, 0.1, 5.81], "O6": [9.34, 9.24, 10.44], "O7": [0.48, 2.34, 2.52], "O8": [8.64, 2.74, 4.87], "O9": [9.69, 10.28, 5.7], "O10": [10.11, 0.92, 4.14], "O11": [2.57, 9.88, 7.36], "O12": [8.84, 8.46, 7.78], "O13": [8.07, 4.98, 10.7], "O14": [4.33, 8.24, 6.93], "O15": [4.32, 9.82, 9.29], "O16": [4.97, 2.05, 4.67], "O17": [9.86, 8.01, 3.84], "O18": [8.25, 10.81, 8.24], "O19": [2.88, 0.3, 4.16], "O20": [3.62, 3.24, 7.32], "O21": [2.43, 6.11, 8.13], "O22": [8.29, 9.58, 2.93], "O23": [10.29, 6.23, 5.7], "O24": [3.7, 8.66, 4.06], "O25": [3.19, 6.56, 1.28], "O26": [7.42, 1.4, 3.32], "O27": [0.3, 3.58, 5.52], "O28": [8.16, 3.48, 1.76], "O29": [2.38, 2.29, 10.95], "O30": [8.43, 4.74, 6.47], "O31": [6.6, 2.62, 6.76], "O32": [1.12, 6.57, 0.01], "O33": [5.7, 4.17, 8.3], "O34": [7.05, 7.51, 9.61], "O35": [1.03, 5.68, 3.93], "O36": [1.36, 1.11, 6.26], "O37": [6.39, 9.19, 7.71], "O38": [5.96, 7.65, 3.84], "O39": [5.81, 10.2, 2.46], "O40": [5.01, 2.38, 9.98], "O41": [9.69, 2.17, 7.36], "O42": [9.18, 0.67, 1.75], "O43": [7.97, 2.4, 9.58], "O44": [7.0, 10.34, -0.1], "O45": [4.77, 6.48, 9.31], "O46": [5.75, 0.61, 8.55], "O47": [2.72, 3.16, 4.46], "O48": [0.59, 8.34, 7.14], "O49": [8.39, 5.83, 3.86], "O50": [1.73, 4.38, 1.92], "O51": [5.93, 4.85, 0.42], "O52": [4.22, 0.58, 0.74], "O53": [0.42, 10.17, 2.49], "O54": [2.4, 7.18, 5.72], "O55": [1.58, -0.3, 0.36], "O56": [0.13, 0.1, 8.54], "O57": [4.55, 3.57, 2.22], "O58": [5.46, 7.79, 1.02], "O59": [10.3, 5.99, 1.4], "O60": [1.02, 9.45, 4.84], "O61": [9.71, 6.04, 8.53], "O62": [3.93, 5.65, 4.1], "O63": [3.25, 9.34, 1.69], "O64": [4.84, 5.87, 6.65], "O65": [3.21, 4.57, 9.9], "O66": [4.19, 0.79, 6.79], "O67": [9.92, 4.03, 3.16], "O68": [1.45, 7.81, 3.03], "O69": [10.62, 3.69, 10.07], "O70": [6.11, 4.32, 4.86], "O71": [7.11, 6.44, 7.26], "O72": [6.73, 1.64, 0.95], "Ti73": [6.8, 1.71, 5.08], "Ti74": [9.37, 1.26, 8.88], "Ti75": [3.12, 1.49, 5.43], "Ti76": [2.88, 6.72, -0.52], "Ti77": [1.0, 2.9, 0.78], "Ti78": [0.69, 7.38, 4.84], "Ti79": [9.46, 4.66, 4.98], "Ti80": [4.55, 10.14, 7.52], "Ti81": [5.34, 11.38, 10.14], "Ti82": [0.75, 10.3, 6.89], "Ti83": [3.88, 4.9, 8.06], "Ti84": [4.17, 7.09, 5.09], "Ti85": [10.0, 9.93, 3.7], "Ti86": [7.85, 7.73, 3.62], "Ti87": [5.73, 7.37, 8.01], "Ti88": [4.15, 3.65, 0.41], "Ti89": [9.19, 2.19, 3.0], "Ti90": [4.51, 3.84, 3.96], "Ti91": [1.5, 6.31, 1.97], "Ti92": [8.02, 9.75, 6.44], "Ti93": [6.54, 4.63, 6.6], "Ti94": [3.15, 10.07, -0.01], "Ti95": [9.02, 6.75, 7.08], "Ti96": [10.62, 10.78, 0.53], "Ti97": [1.13, 3.84, 3.64], "Ti98": [7.22, 3.37, 0.14], "Ti99": [9.9, 5.3, 10.18], "Ti100": [4.94, 8.68, 2.54], "Ti101": [7.38, 0.04, 2.01], "Ti102": [2.29, 7.95, 7.55], "Ti103": [6.54, 6.63, 0.21], "Ti104": [10.45, 1.89, 5.76], "Ti105": [2.18, 9.62, 3.31], "Ti106": [7.88, 9.18, 9.34], "Ti107": [8.73, 5.3, 2.02], "Pb108": [5.18, 2.3, 7.91]}}, "gap_in_hse06_ev": 4.27, "gap_in_r2scan_ev": 3.01, "levels": [{"charges": "+1/0", "above_valence_edge_in_hse06_ev": 0.67, "below_conduction_edge_in_hse06_ev": 3.6, "above_valence_edge_in_r2scan_ev": 0.05, "notes_on_hse06": ["Here the spin changes on the atoms beside the Pb, and hardly on the Pb itself."]}, {"charges": "0/−1", "above_valence_edge_in_hse06_ev": 3.1, "below_conduction_edge_in_hse06_ev": 1.17, "above_valence_edge_in_r2scan_ev": 2.26}, {"charges": "−1/−2", "above_valence_edge_in_hse06_ev": 0.99, "below_conduction_edge_in_hse06_ev": 3.28, "above_valence_edge_in_r2scan_ev": 0.13}, {"charges": "0/−2", "above_valence_edge_in_hse06_ev": 2.05, "below_conduction_edge_in_hse06_ev": 2.22, "above_valence_edge_in_r2scan_ev": 1.19}], "vertical_levels": [{"from_charge": "+1", "to_charge": "0", "above_valence_edge_in_hse06_ev": 2.23, "below_conduction_edge_in_hse06_ev": 2.04}, {"from_charge": "0", "to_charge": "−1", "above_valence_edge_in_hse06_ev": 4.14, "below_conduction_edge_in_hse06_ev": 0.13}, {"from_charge": "−1", "to_charge": "0", "above_valence_edge_in_hse06_ev": 1.9, "below_conduction_edge_in_hse06_ev": 2.37}, {"from_charge": "−1", "to_charge": "−2", "above_valence_edge_in_hse06_ev": 3.59, "below_conduction_edge_in_hse06_ev": 0.68}], "u_by_charge_in_hse06_ev": {"−1": -2.1}, "states_in_hse06": [{"charge": "+1", "unpaired_electrons": 1, "carriers": "on or beside the defect", "lowest_of_the_charges_tried_at_fermi_levels": "below 0.67 eV", "formation_energy_in_r2scan_ev": 7.86, "correction_included_in_hse06_ev": 0.15, "bonds_of_the_added_Pb": "O at 2.00, O at 2.04, O at 2.06, O at 2.20, O at 2.23, O at 2.40 Å", "atoms_with_most_spin": [{"atom": "O33", "spin": 0.67, "from_the_added_atom_angstrom": 2.4, "bonds": "Ti at 2.03, Ti at 2.10, Pb at 2.40 Å"}, {"atom": "O45", "spin": 0.26, "from_the_added_atom_angstrom": 4.3, "bonds": "Ti at 1.89, Ti at 2.00, Ti at 2.20 Å"}], "other_minima": [{"uncorrected_energy_over_this_in_hse06_ev": -0.37, "unpaired_electrons": 1, "carriers": "some trapped elsewhere in the film"}, {"uncorrected_energy_over_this_in_hse06_ev": -0.11, "unpaired_electrons": 1, "carriers": "some trapped elsewhere in the film"}], "unpaired_electrons_tried_in_either_method": [1], "starts": {"HSE06": 4, "r²SCAN": 15}, "largest_force_ev_per_angstrom": 0.027, "relaxed_positions_of_atoms_that_moved_over_0.15_angstrom": {"O2": [7.66, 8.59, 5.26], "O5": [7.13, 0.36, 5.95], "O17": [9.82, 8.07, 3.99], "O20": [3.57, 3.44, 7.27], "O22": [8.4, 9.57, 2.81], "O31": [6.71, 2.9, 6.77], "O33": [5.87, 4.48, 8.29], "O39": [5.89, 10.05, 2.42], "O45": [4.95, 6.34, 9.15], "O58": [5.41, 7.7, 0.91], "O66": [4.1, 0.64, 6.73], "O71": [7.19, 6.62, 6.98], "Ti73": [6.88, 1.87, 5.09], "Ti76": [2.74, 6.68, -0.47], "Ti83": [3.87, 5.07, 8.04], "Ti87": [5.85, 7.41, 7.89], "Ti93": [6.61, 4.81, 6.43]}}, {"charge": "0", "unpaired_electrons": 0, "lowest_of_the_charges_tried_at_fermi_levels": "above 0.67 eV and below 2.05 eV", "formation_energy_in_r2scan_ev": 7.91, "bonds_of_the_added_Pb": "O at 2.01, O at 2.09, O at 2.10, O at 2.14, O at 2.25, O at 2.27 Å", "unpaired_electrons_tried_in_either_method": [0], "starts": {"HSE06": 1, "r²SCAN": 16}, "largest_force_ev_per_angstrom": 0.03, "relaxed_positions_of_atoms_that_moved_over_0.15_angstrom": {"O20": [3.51, 3.4, 7.23], "O31": [6.81, 2.76, 6.67], "O33": [5.74, 4.32, 8.24], "O40": [5.04, 2.38, 10.14], "O48": [0.54, 8.4, 7.3], "O66": [4.11, 0.66, 6.74], "Ti84": [4.0, 7.09, 5.17]}}, {"charge": "−1", "unpaired_electrons": 1, "carriers": "on or beside the defect", "formation_energy_in_r2scan_ev": 10.17, "correction_included_in_hse06_ev": -0.07, "bonds_of_the_added_Pb": "O at 2.11, O at 2.17, O at 2.23, O at 2.28, O at 2.40, O at 2.42 Å", "atoms_with_most_spin": [{"atom": "Pb108", "spin": 0.3}, {"atom": "O46", "spin": 0.15, "from_the_added_atom_angstrom": 2.1, "bonds": "Ti at 1.88, Ti at 1.93, Pb at 2.11 Å"}, {"atom": "O20", "spin": 0.15, "from_the_added_atom_angstrom": 2.3, "bonds": "Ti at 1.76, Pb at 2.28 Å"}], "other_minima": [{"uncorrected_energy_over_this_in_hse06_ev": -0.25, "unpaired_electrons": 1, "carriers": "some trapped elsewhere in the film"}], "unpaired_electrons_tried_in_either_method": [1], "starts": {"HSE06": 2, "r²SCAN": 16}, "largest_force_ev_per_angstrom": 0.029, "relaxed_positions_of_atoms_that_moved_over_0.15_angstrom": {"O11": [2.47, 9.9, 7.57], "O14": [4.2, 8.25, 7.03], "O15": [4.29, 9.73, 9.41], "O20": [3.36, 3.56, 7.05], "O31": [6.85, 2.8, 6.67], "O33": [5.68, 4.4, 8.21], "O40": [5.06, 2.37, 10.23], "O46": [5.66, 0.44, 8.67], "O48": [0.52, 8.4, 7.29], "O64": [4.85, 6.02, 6.62], "O66": [4.08, 0.46, 6.61], "Ti80": [4.44, 10.07, 7.6], "Ti84": [3.98, 7.09, 5.18], "Ti102": [2.18, 7.99, 7.68]}}, {"charge": "−2", "unpaired_electrons": 0, "carriers": "on or beside the defect", "lowest_of_the_charges_tried_at_fermi_levels": "above 2.05 eV", "formation_energy_in_r2scan_ev": 10.29, "correction_included_in_hse06_ev": -0.23, "bonds_of_the_added_Pb": "O at 2.32, O at 2.46 Å", "unpaired_electrons_tried_in_either_method": [0, 2], "starts": {"HSE06": 1, "r²SCAN": 29}, "largest_force_ev_per_angstrom": 0.015, "relaxed_positions_of_atoms_that_moved_over_0.15_angstrom": {"O3": [10.77, 1.47, -0.19], "O4": [2.47, 7.96, 9.42], "O5": [7.22, 0.2, 5.83], "O11": [2.54, 9.83, 7.56], "O14": [4.3, 8.03, 6.98], "O15": [4.53, 9.45, 9.38], "O19": [2.75, 0.31, 3.93], "O20": [3.24, 2.83, 6.94], "O21": [2.47, 5.98, 7.9], "O23": [10.09, 6.35, 5.87], "O25": [3.3, 5.89, 0.86], "O29": [2.34, 2.52, 11.18], "O30": [8.28, 4.9, 6.33], "O31": [6.81, 2.74, 6.71], "O32": [1.16, 6.59, -0.15], "O33": [5.43, 4.22, 8.05], "O35": [0.68, 5.6, 4.38], "O36": [1.29, 0.98, 6.32], "O37": [6.32, 9.36, 7.59], "O40": [4.96, 2.46, 10.35], "O41": [9.8, 2.15, 7.46], "O46": [4.8, 0.71, 8.6], "O48": [0.69, 8.24, 6.94], "O50": [1.53, 4.52, 2.11], "O52": [4.03, 0.46, 0.51], "O54": [2.44, 7.16, 5.57], "O55": [1.59, -0.56, 0.26], "O58": [5.43, 7.67, 1.13], "O61": [9.45, 6.02, 8.53], "O62": [3.92, 5.78, 3.68], "O63": [3.29, 9.18, 1.59], "O64": [4.54, 5.35, 6.06], "O65": [3.14, 4.25, 9.44], "O66": [4.15, 0.09, 6.21], "O68": [1.55, 7.6, 2.91], "O70": [6.24, 4.11, 4.64], "O71": [6.72, 6.47, 7.29], "Ti73": [6.84, 1.91, 5.18], "Ti75": [3.31, 1.4, 5.32], "Ti76": [2.98, 6.42, -0.9], "Ti77": [0.95, 3.0, 0.94], "Ti78": [0.6, 7.35, 5.02], "Ti81": [5.2, 11.29, 10.08], "Ti83": [3.75, 4.44, 7.59], "Ti84": [4.16, 6.96, 4.93], "Ti87": [5.66, 7.56, 8.3], "Ti88": [4.2, 3.98, 0.47], "Ti91": [1.56, 6.33, 1.69], "Ti93": [6.41, 4.55, 6.5], "Ti94": [3.2, 9.76, -0.13], "Ti95": [8.68, 6.73, 7.09], "Ti97": [1.1, 3.85, 3.81], "Ti98": [7.09, 3.26, 0.19], "Ti102": [2.39, 7.84, 7.46], "Pb108": [2.51, 1.6, 8.76]}}]}